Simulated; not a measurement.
{"formula": "CsLiTcBr6", "space_group": "P312", "property": "band gap", "method": {"name": "HSE06, without phonons or spin–orbit coupling", "program": "dft", "known_error": "In our one test on a magnet of a 4d or 5d metal HSE06's gap was about 2 eV wider than the measured one, and in 44 magnetic insulators of 3d metals it missed by 0.7 eV on average."}, "notes": ["Whether the gap is direct is judged in the zone of the magnetic cell, which is twice as large as the crystal's primitive cell and folds its bands.", "Excitations within a partly filled d shell can absorb light far below this gap.", "The remaining notes are on the crystal's structure and ground state.", "r²SCAN+rVV10 can choose the wrong magnetic order, or give one to a crystal that really has none."], "structure": {"cell": {"a": 6.707, "c": 8.13}, "sites": [["Cs", "1a", 0, 0, 0], ["Li", "1d", "1/3", "2/3", 0.5], ["Tc", "1f", "2/3", "1/3", 0.5], ["Br", "6l", 0.3699, 0.0184, 0.6796]], "relaxed_in": "r²SCAN+rVV10", "starting_structure": "a calculated one from the Alexandria database"}, "values": {"band_gap_eV": 2.89, "gap_type": "indirect, but nearly direct", "least_direct_gap_eV": 2.9}, "ground_state": {"method": "r²SCAN+rVV10", "program": "dft", "energy_above_hull_meV_per_atom": 81, "band_gap_eV": 1.95, "magnetic_order": "antiferromagnetic"}, "run_times": {"this_property": ["HSE06 single point with band energies (18 atoms, 12 k-points, bands at 6 k-points, spin-polarised): 2.5 min on 16 vCPUs (Intel Xeon)."]}}